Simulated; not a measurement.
{"formula": "Na2HgSnSe4", "space_group": "I-4", "property": "point defect", "of": {"defect": "Se vacancy"}, "method": {"name": "r²SCAN+rVV10 supercell at one k-point, searched from several starting structures in PBEsol, corrected for its size, and set against HSE06's band edges", "program": "VASP 6.6.1, with our DFT code for the band edges and the permittivity, and pydefect 0.10.1 for the correction", "known_error": "Seven anion vacancies' levels were 0.6 eV from measured ones on average; formation energies were 0.5 eV off for Schottky and Frenkel pairs, nearly all in halides, and a like calculation of neutral oxygen vacancies was 0.8 eV off."}, "notes": ["Charges from +2 to 0 were calculated, in a supercell of 48 atoms whose images lie 11.9 Å apart. There, at one mean-value k-point, away from Γ, VASP relaxed four defect structures with PBEsol, and then, with r²SCAN+rVV10, the best at each charge that the defect held. A relaxation stops, often at its first step in the second functional, once it is predicted to gain under 4 meV more in the first or 8 meV in the second, and that gain is counted. One that runs out of steps may have up to 50 meV left. The size correction (after Kumagai and Oba) uses a static permittivity of 9.8 to 15.0 by axis.", "The remaining notes are on the crystal's structure and ground state.", "The gap in r²SCAN+rVV10 is typically 20 to 30% too narrow, by our tests."], "caution": "Some of these results are doubtful; see the notes after them.", "structure": {"cell": {"a": 6.822, "c": 10.253}, "sites": [["Na", "2a", 0, 0, 0], ["Na", "2c", 0, 0.5, 0.25], ["Hg", "2b", 0, 0, 0.5], ["Sn", "2d", 0, 0.5, 0.75], ["Se", "8g", 0.2161, 0.2647, 0.6243]], "relaxed_in": "r²SCAN+rVV10", "starting_structure": "a calculated one, made by putting other elements into a structure from the Materials Project or the Crystallography Open Database and relaxing it with the learned potential PET-OMat"}, "values": {"stable_charges": null, "transition_levels": null, "formation_energy_with_fermi_level_at_valence_band_top_eV": null, "formation_energy_with_fermi_level_in_mid_gap_eV": null}, "ground_state": {"method": "r²SCAN+rVV10", "program": "our DFT code", "energy_above_hull_meV_per_atom": 45, "magnetic_order": "none"}, "notes_on_the_results": {"notes": ["The band edges are HSE06's, by our DFT code, 1.9 eV apart. Aligned by the mean electrostatic potential, HSE06's valence-band top lies 0.27 eV below r²SCAN+rVV10's, and its conduction-band bottom 0.21 eV above r²SCAN+rVV10's, whose gap is 1.45 eV with the supercell's settings. These values leave out spin–orbit coupling, which narrows the ground state's gap by 0.04 eV. Unless it is said below, a deep level stays put while those edges move, so its depth changes by that edge's shift.", "The defect's levels aren't settled, since at a charge of +2 and 0 the whole cell rearranged. Started from the same rearrangement, the perfect supercell falls by 0.30 eV in PBEsol, so at the search's rough settings the crystal itself isn't stable.", "These further numbers aren't settled. States at a charge of +2 and 0 aren't counted, since the whole cell rearranged. If they are counted, then by r²SCAN+rVV10's own states, at +2 and 0, (+2/0) lies 0.61 eV above the valence-band top. A rearranged cell's energy may include the 0.30 eV that the perfect supercell gains too. The formation energy in mid-gap is then 0.24 eV, under the conditions of growth that favour the defect most."]}, "run_times": {"this_property": ["Our DFT code, r²SCAN single point, 2 runs (8 atoms): 7 s (4×4×4 k-mesh) and 29 s (200 k-points) on 4 vCPUs (Intel Xeon).", "Our DFT code, r²SCAN single point with band energies, 2 runs (8 atoms, 4×4×4 k-mesh): 6 s (bands at 3 k-points) and 11 s (bands at 41 k-points) on 4 vCPUs (Intel Xeon).", "Our DFT code, HSE06 single point (8 atoms, 4×4×4 k-mesh): 44 s on 16 vCPUs (AMD EPYC).", "Our DFT code, r²SCAN single point with band energies (8 atoms, 75 k-points, bands at 4 k-points): 12 s on 4 vCPUs (Intel Xeon).", "Our DFT code, r²SCAN DFPT Γ-point phonons, permittivity and Born charges with their ground state (8 atoms, 5×5×5 k-mesh, further k-points of its own for the field's response): 40 s on 16 vCPUs (AMD EPYC).", "pydefect, finite-size charge corrections, 2 runs: 2 to 3 s each on 4 vCPUs.", "Its runs, timed or not, include those on the perfect crystal, and any on an element, but not those behind its hull of competing phases."]}}